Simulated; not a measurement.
{"formula": "AgCd2GaSe4", "space_group": "Cm", "property": "second-order optical susceptibility", "method": {"name": "r²SCAN perturbation theory to third order, for the electrons at low frequency with the ions held, on the structure from r²SCAN+rVV10", "program": "The DFT code, with our own scripts for the figures over directions", "known_error": "The error of these figures isn't known, since our tests against measurement counted no such run."}, "notes": ["The response has local fields but no excitons, and keeps r²SCAN's own gap, which is about 0.1 eV on its k-mesh, though a mesh can miss the band edges.", "The remaining notes are on the crystal's structure and ground state.", "r²SCAN+rVV10 puts Cu's and Ag's filled d levels too high, so such a compound's gap is typically 0.6 to 1.1 eV too narrow, and can close."], "caution": "Some of these results are doubtful; see the notes after them.", "structure": {"cell": {"a": 15.322, "b": 4.169, "c": 7.362, "beta": 115.85}, "sites": [["Ag", "2a", 0, 0, 0], ["Cd", "2a", 0.2301, 0, 0.8917], ["Cd", "2a", 0.7533, 0, 0.4414], ["Ga", "2a", 0.4923, 0, 0.4619], ["Se", "2a", 0.0377, 0, 0.6782], ["Se", "2a", 0.3154, 0, 0.3036], ["Se", "2a", 0.5635, 0, 0.2344], ["Se", "2a", 0.8103, 0, 0.8243]], "relaxed_in": "r²SCAN+rVV10", "starting_structure": "a calculated one from the Materials Project"}, "values": {"powder_d_pm_per_V": null, "largest_d_with_pump_and_harmonic_polarised_alike_pm_per_V": null}, "ground_state": {"method": "r²SCAN+rVV10", "program": "dft", "energy_above_hull_meV_per_atom": 50, "magnetic_order": "none"}, "notes_on_the_results": {"notes": ["This run failed a check, so its figures are only in these notes, as calculated, and aren't given as values. In r²SCAN+rVV10 the gap is only 0.12 eV, under our limit of 0.3 eV, below which a response of third order may be far off. In r²SCAN+rVV10 the least direct gap is only 0.12 eV, under our limit of 0.7 eV, below which a response of third order depends strongly on the gap, and may not be converged.", "d = χ⁽²⁾/2 in pm/V, with x along a, y along b and z normal to both: d₁₂ = −591, d₃₂ = −495, d₃₃ = −104, d₁₃ = +62.5, d₁₁ = −44.4, d₃₁ = +1.50, and symmetry gives the rest.", "Kurtz and Perry's root mean square over orientations, as for a powder, is 508 pm/V. With the pump and its harmonic polarised alike, d reaches 888 pm/V, at θ = 69° from z and φ = 61° from x.", "The electrons' refractive index at low frequency is 2.756 for light polarised at θ = 84° from z and φ = 0° from x; 2.808 at θ = 6° from z and φ = 180° from x; 3.249 along b (x lies along a, and z is normal to a and b). Miller's ratio, the powder's d over the cube of the mean susceptibility of 7.68, is 1.121 pm/V. The run bounds its own numerical error at 1.94 pm/V in an entry of d.", "The remaining notes are on the crystal's structure and ground state.", "Another structure of this formula, one from Alexandria in space group I-42m, lies 48 meV per atom below the crystal."]}, "run_times": {"this_property": ["r²SCAN DFPT Raman tensors and χ⁽²⁾ with their ground state (8 atoms, 108 k-points, 1,372-point k-mesh for the density and further k-points of its own for the field's response): 35 min on 16 vCPUs (Intel Xeon)."]}}